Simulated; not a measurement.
{"formula": "NiPt6Al", "space_group": "Fmmm", "property": "magnetic moments under pressure", "method": {"name": "r²SCAN, from cells of slightly less and more volume with the shape and atoms relaxed, at 0 K", "program": "dft", "known_error": "In our tests of r²SCAN on three strongly magnetic metals, the net moment's fall with pressure was within 12% of the measured one in two of them, but three times too small in YFe₂, and in 29 crystals whose d ln m/d ln V was 1 or more, another meta-GGA found no magnetic order in half, and typically differed by a factor of two in the rest."}, "notes": ["The values leave out spin–orbit coupling.", "The remaining notes are on the crystal's structure and ground state.", "r²SCAN can give a metal moments that are too large, or that the real one lacks, and can choose the wrong order."], "structure": {"cell": {"a": 5.467, "b": 7.403, "c": 11.527}, "sites": [["Ni", "4a", 0, 0, 0], ["Pt", "8i", 0, 0, 0.2471], ["Pt", "16j", 0.25, 0.25, 0.1173], ["Al", "4b", 0, 0, 0.5]], "relaxed_in": "r²SCAN", "starting_structure": "a calculated one from the Alexandria database"}, "values": {"log_moment_slope_with_log_volume": 0.96, "hydrostatic_bulk_modulus_GPa": 242}, "ground_state": {"method": "r²SCAN", "program": "dft", "energy_above_hull_meV_per_atom": 75, "magnetic_order": "ferromagnetic"}, "notes_on_the_results": {"notes": ["With 2% less and more volume (steps of 0.02 in ln V), and the shape and atoms relaxed, in the same magnetic order, the pressure changes by +5.09 and −4.57 GPa, which is a bulk modulus of 242 GPa. Each 1% of volume changes a by 0.27%, b by 0.23% and c by 0.50%.", "The integral of the spin density's size, which is 0.29 μB per atom, changes by −2.00% when squeezed and by +1.86% when stretched, so d ln m/d ln V is 0.96. The net moment changes by −0.032 and +0.029 μB per formula unit."]}, "run_times": {"this_property": ["r²SCAN relaxation in a fixed cell, 8 runs (8 atoms, 972 k-points, spin-polarised): from 26 s to 75 s (both of those: 3 steps) on 16 vCPUs, summing to 5.5 min."]}}